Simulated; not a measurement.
{"property": "how strain changes a point defect's energies", "host": "rock-salt TaC", "formula": "TaC", "defect": "Pd on a site of Ta", "symbol": "Pd_Ta", "method": "Plane-wave PAW DFT, in a supercell of 128 sites with 6×6×6 k-points, Methfessel–Paxton smearing of 0.2 eV and the defect's own symmetry, at 0 K and without vibrations, dispersion or spin–orbit coupling. It started on that site and was rattled and relaxed, and no other site was searched. PBEsol relaxed the atoms to 0.005 eV/Å without strain, and to 0.01 at each strain of the series. r²SCAN and RPBE each moved the atoms again, without strain. Each method has its own lattice and elastic constants, and its cutoff's middle is 390 eV in PBEsol, 450 eV in r²SCAN and 390 eV in RPBE. Each relaxed cell was searched for lower electronic states of that symmetry. A strained one starts from the unstrained structure and magnetic order, so another form may come lower under strain. Dipoles come from the stress less the perfect supercell's, averaged over the defect's own symmetry.", "known_error": "On about 4×4×4 k-points the main method (PBEsol, or RPBE in Fe, Co and Ni) missed 63 measured volumes of solutes and vacancies in elemental metals by just over 25% of their mean size on average, with every clear sign right, which narrowly fails a mark that was set beforehand. It was worst in iron and for both vacancies that were checked, whose contractions came out about twice the measured ones. No compound was checked. The series' departures from straight lines depend on the k-mesh, and are unsure.", "definitions": "Strain and stress are positive in tension. The conventional cell's a lies along x and its b in the plane of x and y, and tensors are listed as xx, yy, zz, yz, xz and xy. The elastic dipole is minus the formation energy's slope in the strain, with the atoms' chemical potentials fixed. The relaxation volume is that energy's slope in the pressure, where 1 Å³ is 6.24 meV/GPa. It's the crystal's change of volume at a fixed number of sites. An atom's listed neighbours are only its nearest, and may leave out bonds that are over about a tenth longer. Under biaxial strain the crystal is a film on the named plane with a free face, and under uniaxial stress a bar along the named direction with free sides, both by linear elasticity.", "notes": [], "host_crystal": {"space_group": "Fm-3m", "a_b_c_Å": {"PBEsol": [4.439, 4.439, 4.439], "r²SCAN": [4.462, 4.462, 4.462], "RPBE": [4.495, 4.495, 4.495]}, "volume_per_atom_Å3": {"PBEsol": 10.93, "r²SCAN": 11.1, "RPBE": 11.36}, "bulk_modulus_GPa": {"PBEsol": 341, "r²SCAN": 336, "RPBE": 310}, "elastic_constants_in_PBEsol_GPa": {"C11": 774, "C12": 125, "C44": 185}}, "structure_in_PBEsol": {"point_group_within_0.04_Å": "m-3m", "in_words": "One Pd has 6 C at 2.27 Å, and lies on a site of Ta, which in the perfect crystal has 6 neighbours at a mean 2.22 Å.", "nearest_atoms_Å": ["Pd 0.00 0.00 0.00", "C 2.27 0.00 0.00", "C 0.00 0.00 -2.27", "C 0.00 0.00 2.27", "C 0.00 -2.27 0.00", "C 0.00 2.27 0.00", "C -2.27 0.00 0.00"]}, "Bader_charges_and_volumes_in_PBEsol": "Pd +0.36 e and 12.8 Å³; the perfect host's C -1.86 e and 10.9 Å³; the perfect host's Ta +1.86 e and 10.9 Å³", "elastic_dipole_eV": {"PBEsol": [2.2, 2.2, 2.2, 0.0, 0.0, 0.0], "r²SCAN": [3.3, 3.3, 3.3, 0.0, 0.0, 0.0], "RPBE": [3.2, 3.2, 3.2, 0.0, 0.0, 0.0]}, "relaxation_volume_Å3": {"PBEsol": 1.0, "r²SCAN": 1.6, "RPBE": 1.7}, "slopes_of_the_formation_energy": {"meV_per_%_of_biaxial_strain": {"(0 0 1)": {"PBEsol": -37, "r²SCAN": -55, "RPBE": -53}}, "meV_per_%_of_strain_under_uniaxial_stress": {"[1 0 0]": {"PBEsol": -16, "r²SCAN": -23, "RPBE": -23}}}, "agreement_of_the_methods": "Each of the defect's volumes and slopes has 3 methods. Of the 3 that aren't close to zero, they agree on every sign, and their range is a median 33% of the largest size.", "series_in_PBEsol": {"hydrostatic_pressure": {"volume_change_%": [-1.5, 0.0, 1.5], "pressure_GPa": [5.29, 0.0, -4.95], "defect": {"change_in_formation_energy_meV": [30, 0, -35], "mean_distance_from_Pd_to_its_6_nearest_C_Å": [2.253, 2.268, 2.284]}}, "biaxial_strain_on_(0 0 1)": {"strain_%": [-2.0, -1.0, 0.0, 1.0, 2.0], "stress_GPa": [-19.39, -9.12, 0.0, 8.07, 15.18], "volume_change_per_unit_strain": 1.68, "defect": {"change_in_formation_energy_meV": [-24, 14, 0, -55, -140], "mean_distance_from_Pd_to_its_6_nearest_C_Å": [2.236, 2.252, 2.268, 2.286, 2.304]}}, "uniaxial_stress_along_[1 0 0]": {"strain_%": [-1.0, 0.0, 1.0], "stress_GPa": [-7.78, 0.0, 7.0], "volume_change_per_unit_strain": 0.72, "defect": {"change_in_formation_energy_meV": [4, 0, -30], "mean_distance_from_Pd_to_its_6_nearest_C_Å": [2.261, 2.268, 2.276]}}}, "run_times": ["PBEsol relaxation, in the DFT code (128 atoms): 114 s on 32 vCPUs (Intel Xeon).", "PBEsol relaxation and search for lower states of the perfect supercell, in the DFT code (128 atoms): 142 s on 32 vCPUs (Intel Xeon).", "PBEsol relaxation and search for lower states, in the DFT code (128 atoms): 410 s on 32 vCPUs (AMD EPYC).", "PBEsol relaxations and searches for lower states under strain of the perfect supercell, in the DFT code, 3 runs (128 atoms): 517 to 1,836 s each on 32 vCPUs (AMD EPYC, Intel Xeon).", "PBEsol relaxations and searches for lower states under strain, in the DFT code, 3 runs (128 atoms): 1,064 to 2,342 s each on 32 vCPUs (AMD EPYC, Intel Xeon).", "r²SCAN relaxation and search for lower states of the perfect supercell, in the DFT code (128 atoms): 193 s on 32 vCPUs (AMD EPYC).", "r²SCAN relaxation and search for lower states, in the DFT code (128 atoms): 1,175 s on 32 vCPUs (Intel Xeon).", "RPBE relaxation and search for lower states of the perfect supercell, in the DFT code (128 atoms): 167 s on 32 vCPUs (Intel Xeon).", "RPBE relaxation and search for lower states, in the DFT code (128 atoms): 914 s on 32 vCPUs (Intel Xeon)."]}